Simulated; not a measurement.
{"formula": "Sr2GeN2", "space_group": "Cmce", "property": "electric field gradients and quadrupole couplings", "method": {"name": "r²SCAN", "program": "dft", "known_error": "In our tests on 74 crystals, 83 quadrupole couplings of various elements lay typically 10% from the measured ones, and within 25% four times in five, though small ones can be far off."}, "notes": ["The gradients are for atoms at rest. Vzz is the tensor's principal value of largest size. A coupling is the size of eQVzz/h, for the isotope's tabulated quadrupole moment Q (Stone, IAEA, INDC(NDS)-0833, 2021). A site's number counts its element's sites in the structure's order.", "The remaining notes are on the crystal's structure and ground state.", "A real form can lie above another if it is made at high pressure or temperature. DFT can also misrank two forms, as r²SCAN puts rutile above anatase, and hcp Co above bcc."], "caution": "Some of these results are doubtful; see the notes after them.", "values": {"sites": {"Sr1": {"Vzz_1e21_V_per_m2": 5.61, "asymmetry": 0.47, "isotope": "87Sr", "quadrupole_coupling_size_MHz": 41.4, "highest_NQR_line_MHz": 6.77}, "Sr2": {"Vzz_1e21_V_per_m2": 4.39, "asymmetry": 0.02, "isotope": "87Sr", "quadrupole_coupling_size_MHz": 32.4, "highest_NQR_line_MHz": 5.4}, "Ge": {"Vzz_1e21_V_per_m2": 19.8, "asymmetry": 0.28, "isotope": "73Ge", "quadrupole_coupling_size_MHz": 94.0, "highest_NQR_line_MHz": 15.6}, "N1": {"Vzz_1e21_V_per_m2": -3.97, "asymmetry": 0.78, "Vzz_axis": "at 89° to its shortest bond (to Ge)", "isotope": "14N", "quadrupole_coupling_size_MHz": 1.96, "highest_NQR_line_MHz": 1.85}, "N2": {"Vzz_1e21_V_per_m2": 3.89, "asymmetry": 0.98, "isotope": "14N", "quadrupole_coupling_size_MHz": 1.92, "highest_NQR_line_MHz": 1.91}}}, "structure": {"cell": {"a": 5.425, "b": 11.365, "c": 12.2}, "sites": [["Sr", "8f", 0, 0.0481, 0.1422], ["Sr", "8f", 0, 0.144, 0.5588], ["Ge", "8f", 0, 0.2398, 0.3203], ["N", "8f", 0, 0.0794, 0.3586], ["N", "8f", 0, 0.1604, 0.9401]], "relaxed_in": "r²SCAN", "starting_structure": "a calculated one from the Materials Project"}, "ground_state": {"method": "r²SCAN", "program": "dft", "energy_above_hull_meV_per_atom": 7, "magnetic_order": "none"}, "notes_on_the_results": {"notes": ["By Löwdin's projections, N1's p orbital along the axis of Vzz holds 1.52 electrons, and the two across it 1.35 each on average; N2's p orbital along the axis of Vzz holds 1.29 electrons, and the two across it 1.47 each on average. These counts move charge from anions to cations, so they compare only between sites with like neighbours, and to about 0.03 electron. In our tests an imbalance of under 0.2 electron followed the gradient poorly.", "At Sr1, Sr2 and Ge, a coarser mesh of k-points may change the gradient by up to a quarter, or by 0.04 × 10²¹ V/m² where it is small.", "Where the asymmetry is near 1, Vzz's sign and axis say little.", "The remaining notes are on the crystal's structure and ground state.", "The crystal lies 7 meV per atom above another structure of this formula, a measured one (COD 1005028) in space group P4_2/mbc.", "The ground state's bands, in r²SCAN, touch or overlap only slightly, and that functional can close a real gap."]}, "run_times": {"this_property": ["r²SCAN single point with electric field gradients, 2 runs (20 atoms): 13 s (240 k-points) and 20 s (576 k-points) on 16 vCPUs (AMD EPYC).", "r²SCAN single point (20 atoms, 240 k-points): 19 s on 16 vCPUs (AMD EPYC).", "Together these used 14 vCPU-minutes."]}}